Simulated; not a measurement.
{"formula": "Rb2MgCrF6", "space_group": "I4/mmm", "property": "effective masses", "method": {"name": "r²SCAN+U without spin–orbit coupling or phonons, as the bare bands' conductivity masses, averaged over each edge's carriers at 300 K", "program": "The DFT code and BoltzTraP2 26.3.1"}, "notes": ["A carrier's mass is the harmonic mean over directions.", "The distance to the next band is the least at one k-point, among the states within 0.1 eV of the edge.", "A density-of-states mass is that of one band with both spins which would hold as many carriers.", "The moments are held in their order, which a real crystal may have lost at 300 K. Another order, even of nearly the same energy, can halve or double a heavy mass.", "Values are capped at 50 mₑ. A heavier mass is only rough, and the interpolation's noise can make it far too light.", "These masses can depend strongly on the U, and with the same U two codes differed by a quarter in one of our tests. Real carriers in such a crystal may hop as small polarons, which are left out.", "Coordinates of k are in the reciprocal axes of the conventional cell.", "The remaining notes are on the crystal's structure and ground state.", "In our tests on five chlorides and bromides, the gap in r²SCAN with a U was up to 1.5 eV too narrow. We have tested no fluoride, whose gap may be several eV too narrow.", "r²SCAN+U can choose the wrong magnetic order, or give one to a crystal that really has none."], "caution": "Some of these results are doubtful; see the notes after them.", "values": {"electron_mass_mₑ": 4.5, "electron_masses_by_direction_mₑ": {"in the ab plane": 3.0, "along c": "over 50"}, "electron_density_of_states_mass_mₑ": 5.1, "effective_density_of_conduction_states_at_300_K_per_cm3": 2.9e+20, "conduction_bottom_at": "zone-boundary point k = (0.5, 0.5, 0.5)", "distance_to_the_next_conduction_band_of_its_spin_eV": 2.6, "distance_to_the_conduction_bottom_of_the_other_spin_eV": 1.22, "hole_mass_mₑ": 26, "hole_masses_by_direction_mₑ": {"in the ab plane": 42, "along c": 15}, "hole_density_of_states_mass_mₑ": 18, "effective_density_of_valence_states_at_300_K_per_cm3": 1.9e+21, "valence_top_at": "Γ", "distance_to_the_next_valence_band_of_its_spin_eV": 0.82, "distance_to_the_valence_top_of_the_other_spin_eV": "over 3"}, "structure": {"cell": {"a": 5.7, "c": 8.839}, "sites": [["Rb", "4d", 0, 0.5, 0.25], ["Mg", "2a", 0, 0, 0], ["Cr", "2b", 0, 0, 0.5], ["F", "4e", 0, 0, 0.2219], ["F", "8h", 0.2519, 0.2519, 0]], "relaxed_in": "r²SCAN+U (U = 1 eV on Cr)", "starting_structure": "a calculated one from the Alexandria database"}, "ground_state": {"method": "r²SCAN+U", "program": "dft", "energy_above_hull_meV_per_atom": 24, "magnetic_order": "ferromagnetic", "kind_of_order_is_decided_in_this_method": false}, "notes_on_the_results": {"notes": ["Electrons, whose edge lies at the zone-boundary point k = (0.5, 0.5, 0.5): 3.02 mₑ in the ab plane and 400 along c, with a harmonic mean of 4.51. Their density-of-states mass, that of one band with both spins which would hold as many carriers as all their valleys do, is 5.12 mₑ. At the edge's own wavevector, the next band of its spin lies 3.79 eV higher. Among the states within 0.1 eV of the edge, that vertical distance falls to about 2.60 eV. The other spin's edge lies about 1.22 eV higher.", "Holes, whose edge lies at Γ: 41.6 mₑ in the ab plane and 15.0 along c, with a harmonic mean of 26.1. Their density-of-states mass, that of one band with both spins which would hold as many carriers as all their valleys do, is 17.8 mₑ. At the edge's own wavevector, the next band of its spin lies 1.03 eV lower. Among the states within 0.1 eV of the edge, that vertical distance falls to about 0.82 eV. The other spin's edge lies about 4.13 eV lower.", "The gap of these bands, 2.43 eV, is well under HSE06's, 4.44, but HSE06 can overstate the gaps of such compounds, so either may be the nearer.", "The remaining notes are on the crystal's structure and ground state.", "The lowest calculated mixture of competing phases rests on the fitted energy of Cr, with which that metal's compounds are usually off by 0.1 eV for each of its atoms, and seldom by over 0.3. Alloys and other metal-rich compounds of Cr are left out in r²SCAN+U, and one of them might lower the mixture.", "The magnetic order is undecided, since the lowest states are too close to rank with confidence.", "The search for the ground state also went on from the structure and moments of another calculation of this crystal, which had ended lower than its usual starts, and whose times aren't counted here. That calculation began from its own structure, in space group I4/mmm, which may have been a measured one."], "on_the_method": {"known_error": "We have no test on magnets or on bands as narrow as its electrons' and holes', whose masses depend strongly on the functional and the U, and whose real carriers often hop as small polarons."}}, "run_times": {"this_property": ["r²SCAN+U single point with band energies, 4 runs (10 atoms, 7×7×7 k-mesh, spin-polarised): from 10 s (bands at 48 k-points) to 20 s (bands at 320 k-points) on 16 vCPUs (Intel Xeon), summing to 60 s.", "BoltzTraP2, band interpolation and Boltzmann transport (10 atoms, 2 bands, 168 irreducible k-points): 5 s on 4 vCPUs (AMD EPYC).", "Together these used 16 vCPU-minutes."]}}